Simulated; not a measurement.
{"formula": "Ba2NiRh", "space_group": "R3m", "property": "orbital make-up of the electronic states", "method": {"name": "r²SCAN+rVV10, with Löwdin's projections of the states", "program": "our DFT code", "known_error": "In our tests on 61 crystals, our DFT code and VASP agreed within 0.05 eV on a centre and 1 point on a share nine times in ten, but another choice of orbitals often changes a share by 10 to 60% of itself, and typically moves a centre by 0.1 eV, or by 0.3 for an early metal's d and 0.7 for a metal's p."}, "notes": ["Our DFT code projects the states on free atoms' orbitals, made orthogonal by Löwdin's method, and our own script averages over energy, so counts and shares are approximate.", "A shell's centre is the mean energy of the middle 80% of its filled states, over all its element's atoms, and its marks are the means around their 10% and 90% points. Its count includes its share of the bonds, so a formally empty shell has one too.", "Energies are from the Fermi level, and states are counted down to −12 eV, or −17 for Ba 5p. A shell may have gaps between its marks, so its centre is a mean and needn't be a level. Weight in a distant band can pull a mark far out, and the centre too.", "Densities of states are of both spins, and are converged to about 5%, except beside narrow peaks and in dips. Those at the Fermi level are averaged over about 0.1 eV, so beside a steep edge they take in its tail.", "The rest of the states lies in shells that aren't named, such as most elements' outer s, or in no orbital, as between the atoms. Most metals' empty p shells aren't projected on, so their neighbours' counts and shares take in part of that weight.", "The empty d shell of Ba is projected on for the shares, and not for the counts.", "The d shell of Ba is wide enough to take in part of the neighbours' states, so its weight at the Fermi level can be too high.", "These states are calculated without spin–orbit coupling, which would split Ba 5p."], "caution": "The crystal's structure or ground state is in some doubt; see the notes after the results.", "structure": {"cell": {"a": 4.261, "c": 25.181}, "sites": [["Ba", "3a", 0, 0, 0], ["Ba", "3a", 0, 0, 0.1621], ["Ni", "3a", 0, 0, 0.4142], ["Rh", "3a", 0, 0, 0.7478]], "relaxed_in": "r²SCAN+rVV10", "starting_structure": "a calculated one from the Open Quantum Materials Database"}, "values": {"filled_shells": {"Ba 5p": {"electrons_per_atom": 6.0, "centre_eV": -13.76, "lower_mark_eV": -14.0, "upper_mark_eV": -13.5}, "Ni 3d": {"electrons_per_atom": 9.0, "centre_eV": -1.45, "lower_mark_eV": -2.7, "upper_mark_eV": -0.4}, "Rh 4d": {"electrons_per_atom": 8.8, "centre_eV": -2.05, "lower_mark_eV": -3.2, "upper_mark_eV": -0.5}}, "states_at_the_fermi_level_per_eV_per_atom": 0.33, "mean_states_per_eV_per_atom_in_ranges_from_the_fermi_level": {"−1.5 to 0 eV": 1.74, "−0.3 to 0 eV": 0.8, "0 to 0.3 eV": 0.34, "0 to 1.5 eV": 0.81}, "shares_at_the_fermi_level_percent": {"Ba 5d": 39, "Ni 3d": 17, "Rh 4d": 16, "the rest": 28}, "states_at_the_fermi_level_per_eV_per_atom_of_its_element": {"Ba 5d": 0.26, "Ni 3d": 0.23, "Rh 4d": 0.21}}, "ground_state": {"method": "r²SCAN+rVV10", "program": "our DFT code", "energy_above_hull_meV_per_atom": 0, "magnetic_order": "ferromagnetic", "kind_of_order_is_decided_in_this_method": false}, "notes_on_the_results": {"notes": ["Within 1.5 eV of the Fermi level the density of states, per eV and atom and averaged over about 0.1 eV, is highest (2.59) at −1.25 eV. It stays above half of that from −1.48 to −0.83 eV. Within 1.5 eV of the Fermi level it is lowest (0.33) at the Fermi level.", "The remaining notes are on the crystal's structure and ground state.", "The magnetic order is undecided, since a rougher run with opposed spins, which are slight within the atomic spheres, ended near or below parallel spins and wasn't followed up. DFT often gives a metal weak moments that the real one lacks, so this one's may not be real."]}, "run_times": {"this_property": ["Our DFT code, r²SCAN+rVV10 single point with density of states, 2 runs (4 atoms, 10×10×10 k-mesh, 18×18×18 k-mesh for the density of states, spin-polarised): 90 to 96 s each on 16 vCPUs (AMD EPYC).", "Of these, the runs added for the analysis of the shells (methods run: r²SCAN+rVV10) used 24 vCPU-minutes.", "Of these, the runs added for the analysis of the Fermi level (methods run: r²SCAN+rVV10) used 26 vCPU-minutes.", "A calculation may also rest on runs that weren't added for it."]}}